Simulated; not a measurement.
{"formula": "Co2(TeO3)Cl2", "space_group": "P2_1/m", "property": "a calculation that gave no result", "of": {"calculation": "the peeling of one layer"}, "method": {"name": "the peeling of one layer, for the crystal as relaxed in r²SCAN+U+rVV10 (U = 2.3 eV on Co)", "program": "The DFT code for the ground state"}, "notes": ["The remaining notes are on the crystal's structure and ground state.", "In our tests on oxides, the gap in r²SCAN with a U missed measured ones by 0.5 eV on average, and was about as often too wide as too narrow.", "r²SCAN+U+rVV10 can choose the wrong magnetic order, or give one to a crystal that really has none."], "caution": "Some of these results are doubtful; see the notes after them.", "structure": {"cell": {"a": 5.077, "b": 6.697, "c": 8.075, "beta": 106.44}, "sites": [["Co", "2a", 0, 0, 0], ["Co", "2e", 0.2557, 0.25, 0.7932], ["Te", "2e", 0.6023, 0.25, 0.2555], ["Cl", "2e", 0.1594, 0.25, 0.4924], ["Cl", "2e", 0.7441, 0.25, 0.7868], ["O", "2e", 0.2575, 0.25, 0.0705], ["O", "4f", 0.2442, 0.5408, 0.8409]], "relaxed_in": "r²SCAN+U+rVV10 (U = 2.3 eV on Co)", "starting_structure": "a calculated one from the Materials Project"}, "ground_state": {"method": "r²SCAN+U+rVV10", "program": "dft", "energy_above_hull_meV_per_atom": 0, "magnetic_order": "antiferromagnetic"}, "notes_on_the_results": {"notes": ["Those differ slightly, which adds to the error of any difference between the runs, and can by itself fail a check.", "One of the crystal's layers was to be taken out into vacuum, but its electrons with a U went into other orbitals than they fill in the crystal."]}, "run_times": {"this_calculation": ["r²SCAN+U+rVV10 single point, 2 runs (32 atoms, spin-polarised): 46 s (48 k-points) and 77 s (12 k-points, cell with vacuum) on 16 vCPUs (AMD EPYC).", "r²SCAN+U+rVV10 relaxation in a fixed cell (32 atoms, 12 k-points, spin-polarised, cell with vacuum, 9 steps): 2.9 min on 16 vCPUs (AMD EPYC).", "r²SCAN+U+rVV10 relaxation in a fixed cell (32 atoms, 12 k-points, spin-polarised, cell with vacuum, 7 steps): 30 min on 32 vCPUs (AMD EPYC).", "Together these used 17 vCPU-hours."]}}